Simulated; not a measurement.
{"formula": "BaO", "space_group": "Fm-3m", "property": "Bader charges", "method": {"name": "r²SCAN, with Bader's analysis of the density", "program": "our DFT code", "known_error": "In our tests on over 100 crystals, our DFT code's and VASP's mean charges of an element differed by 0.01 e in the median, and by about 0.3 e at most, in perchlorates, where our DFT code's match a calculation with all the electrons."}, "notes": ["A Bader charge is not an oxidation state: in a salt it's usually smaller, and in an alloy it also counts how the atoms share the space.", "Our own script averages the atoms' charges, and gives any maximum of the density on a bond between two like atoms of a non-metal or metalloid to those atoms.", "The remaining notes are on the crystal's structure and ground state.", "The gap in r²SCAN is typically 20 to 30% too narrow, by our tests."], "values": {"mean_charges_e": {"Ba": 1.48, "O": -1.48}, "mean_basin_volumes_Å3": {"Ba": 25.0, "O": 17.6}}, "structure": {"cell": {"a": 5.544}, "sites": [["Ba", "4a", 0, 0, 0], ["O", "4b", 0.5, 0.5, 0.5]], "relaxed_in": "r²SCAN", "starting_structure": "a measured one from the Crystallography Open Database"}, "ground_state": {"method": "r²SCAN", "program": "our DFT code", "energy_above_hull_meV_per_atom": 0, "magnetic_order": "none"}, "run_times": {"this_property": ["Our DFT code, r²SCAN single point with Bader charges (2 atoms, 1,024 k-points): 2 s on 4 vCPUs (Intel Xeon)."]}}